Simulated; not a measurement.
{"kind": "a ferroelectric domain wall's energy and its barrier to moving", "material": "Hf₀.₇₅Zr₀.₂₅O₂ (ordered, with one Zr in each 12-atom cell)", "phase": "the polar orthorhombic phase (Pca2₁), with its long axis a, its polar and spacer layers of oxygen stacked along b, and its polar axis c. Its non-polar parent is taken as the cubic fluorite", "condition": "on its own relaxed lattice", "wall": "head-to-tail 90° wall on (011), a twin that exchanges b and c, by the operation (a,c,−b)", "domains": "B is A under the operation (a,c,−b) about a cation's site of the cubic fluorite. The tetragonal pattern is the oxygen columns' alternating shift along a.", "route": "As the wall moves, each oxygen stays within its own tetrahedron of cations.", "method": "Plane-wave PAW DFT at 0 K, with no applied field and no zero-point energy, in our DFT code, whose builds are named with the runs below. The main method is r²SCAN+rVV10, on whose forces the structures were relaxed. The periodic cell has 180 sites and two walls, and is 53 Å long. Its first two vectors are the single domain's, and its third was free. The two domains were joined at a plane and relaxed, from 1 start. The learned potential PET-MAD then relaxed 15 shaken or shifted copies of one wall, and DFT tried 1 of the other forms that it found. The step is a climbing elastic band of 9 images, on which one wall moves by 3.56 Å to its next like place, everywhere at once. PET-MAD relaxed 6 starting paths, and DFT 1 of them, with steps that the potential proposed. For those starts and steps, a rough term for long-range electric fields was added to the potential. All that was done again in r²SCAN and PBEsol, each from its own relaxed crystal. The values in LDA and HSE06 are single points on the main method's structures, stretched to each one's own lattice, which tend to agree better than separate relaxations would. Our DFT code's energies are on a 3×4×1 k-mesh through Γ, where the relaxations had it shifted, at a cutoff of 540 eV (510 in HSE06). Its search for lower electronic states was on for each of those points, which were closed shells, without spin. A real wall moves far more easily, by small nuclei and with the help of heat.", "numerical_checks": "In a few early wurtzites and PbTiO₃, VASP's wall energies and barriers on the same structures lay within 3% of these. In 19 walls a search three times as wide changed no energy by over 0.1%, and lowered no barrier by over 3.4 mJ/m² (7%). In short cells of 17 wurtzites and PbTiO₃ the RPA's wall energies lay 3 to 14% over r²SCAN's, and its barriers within 9%. In AgI, CuI and CuBr its energies were 25 to 290% higher, and its barriers up to 41%. In nine fluorites its energies lay within 3%, but for the Pbca wall's, which were about 10 mJ/m² (35 to 71%) lower, and its barriers were up to 54% higher. In longer cells GaN's values moved by under 1%, and the energy and barrier of PbTiO₃'s 90° wall by 1.5 and 11%.", "series": ["Domain walls in Hf₀.₇₅Zr₀.₂₅O₂ (ordered, with one Zr in each 12-atom cell), on its own relaxed lattice, changing the wall", "The head-to-tail 90° wall on (011), a twin that exchanges b and c, by the operation (a,c,−b), moving so that each oxygen stays within its own tetrahedron of cations, in crystals of the fluorite family on their own lattices, changing the crystal"], "lab_check": "No measured wall energy, barrier or binding energy was found for HfO₂ or ZrO₂, so these values are unchecked. Of the first twelve 180° walls calculated in Hf₀.₅Zr₀.₅O₂, the main method's lowest is the one that is locally Pbca, which is the one that has been imaged (PMC8814215). That is a weak test, since earlier calculations agree. A preprint's line scans find more La at two of HfO₂'s walls than in the domains (arXiv:2603.15041), and our mark, set beforehand, was that La paired with a vacancy binds by over 0.05 eV at more than half of the walls. It does so at four of the six that were calculated, one of them by only 0.07 eV, and the other two give no binding, since the vacancy hops. That too is weak, as it tests only a sign, and our rule for telling a hop was settled after those runs.", "doubts": ["Some of these results are doubtful; see the notes after them."], "wall_energy_mJ_per_m2": {"r²SCAN+rVV10": 602.6, "r²SCAN": 581.5, "PBEsol": 555.3, "LDA": 582.2, "HSE06": 569.4}, "barrier_to_one_step_mJ_per_m2": {"r²SCAN+rVV10": 136.9, "r²SCAN": 132.7, "PBEsol": 128.9, "LDA": 131.2, "HSE06": 122.1}, "agreement": "The methods agree on the sign of the wall's energy, and span 8% of the largest value. The methods agree on the sign of the barrier, and span 11% of the largest value.", "frame": "The wall lies in the xy plane, with the domain A above it and B below, and a step moves it upwards, so that B grows. From the non-polar parent, A's cations are shifted against its anions towards +x, and B's towards −x, and at a 90° wall both towards +z as well. A row is a line of atoms along x.", "in_r²SCAN+rVV10": {"single_domain": {"lattice_Å": {"a": 5.241, "b": 5.028, "c": 5.053}, "change_of_polarisation_as_the_wall_passes_by_Berry_phases_µC_per_cm2": 76.6}, "expansion_across_the_wall_pm": 8, "offset_of_A's_cation_lattice_from_B's_along_x_and_y_pm": [31, 8], "rows_across_the_wall": {"columns": "element, height above the wall (Å), shift along x (Å) from the middle of its four cations in the cubic parent", "rows": ["O -7.2 0.003", "O -7.2 0.397", "O -5.5 0.008", "O -5.5 0.393", "O -3.7 -0.007", "O -3.7 0.414", "O -1.9 -0.037", "O -1.9 0.311", "O -0.1 -0.268", "O -0.1 0.082", "O 1.7 -0.328", "O 1.7 -0.005", "O 3.5 -0.343", "O 3.5 -0.016", "O 5.2 -0.382", "O 5.2 -0.003", "O 7.0 -0.400", "O 7.0 -0.008", "O 8.8 -0.405", "O 8.8 -0.004"]}, "bonds_and_charges": {"about": "An ion's neighbours are the counter-ions within 1.27 times the mean of its three shortest bonds.", "in_a_domain": {"Zr": {"ions_by_number_of_neighbours": {"7": 1}, "shortest_mean_longest_bond_Å": [2.033, 2.158, 2.251], "least_and_most_Bader_charge": [2.69, 2.69]}, "Hf": {"ions_by_number_of_neighbours": {"7": 3}, "shortest_mean_longest_bond_Å": [2.027, 2.143, 2.232], "least_and_most_Bader_charge": [2.73, 2.73]}, "O": {"least_and_most_Bader_charge": [-1.37, -1.35]}}, "within_2.9_Å_of_the_wall": {"Zr": {"ions_by_number_of_neighbours": {"7": 1, "8": 1}, "shortest_mean_longest_bond_Å": [2.048, 2.193, 2.428], "least_and_most_Bader_charge": [2.69, 2.71]}, "Hf": {"ions_by_number_of_neighbours": {"7": 4}, "shortest_mean_longest_bond_Å": [2.002, 2.15, 2.382], "least_and_most_Bader_charge": [2.72, 2.73]}, "O": {"least_and_most_Bader_charge": [-1.41, -1.32]}}, "the_same_at_the_top_of_the_step": {"Hf": {"ions_by_number_of_neighbours": {"7": 5, "8": 1}, "shortest_mean_longest_bond_Å": [2.001, 2.164, 2.509], "least_and_most_Bader_charge": [2.72, 2.75]}, "O": {"least_and_most_Bader_charge": [-1.4, -1.32]}, "Zr": {"ions_by_number_of_neighbours": {"7": 1, "8": 1}, "shortest_mean_longest_bond_Å": [2.041, 2.207, 2.612], "least_and_most_Bader_charge": [2.7, 2.71]}}}, "step": {"wall's_area_in_the_cell_Å2": 37.4, "images'_energies_meV": [0, 19, 131, 234, 77, 64, 211, 319, 210, 52, 2], "share_of_the_step's_dipole_by_formal_charges": [0.0, 0.03, 0.13, 0.28, 0.44, 0.57, 0.67, 0.81, 0.89, 0.94, 1.0], "furthest_move": "O, by 1.41 Å", "field_that_would_tilt_every_image_below_the_start_to_first_order_MV_per_cm": 16.0}}, "in_r²SCAN": {"lattice_Å": {"a": 5.256, "b": 5.04, "c": 5.068}, "change_of_polarisation_as_the_wall_passes_by_Berry_phases_µC_per_cm2": 73.8}, "in_PBEsol": {"lattice_Å": {"a": 5.235, "b": 5.026, "c": 5.049}, "change_of_polarisation_as_the_wall_passes_by_Berry_phases_µC_per_cm2": 77.1}, "band_edges": {"about": "On the k-mesh, with the potentials lined up in the middles of the domains. The twins' steps in the potential leave a field in each domain, which moves the edges too.", "r²SCAN+rVV10": {"gap_of_a_single_domain_eV": 4.696, "gap_of_the_cell_with_walls_eV": 4.227, "shifts_of_its_valence_and_conduction_edges_eV": [0.07, -0.4], "rise_of_an_electron's_potential_energy_from_B_to_A_eV": 0.39}, "HSE06": {"gap_of_a_single_domain_eV": 5.818, "gap_of_the_cell_with_walls_eV": 5.342, "shifts_of_its_valence_and_conduction_edges_eV": [0.07, -0.4], "rise_of_an_electron's_potential_energy_from_B_to_A_eV": 0.42}}, "structure_in_r²SCAN+rVV10": {"about": "The atoms within 5.5 Å of the plane where the domains were joined, in Å.", "cell": [[7.129, 0.0, 0.0], [0.0, 5.241, 0.0], [3.575, -0.06, 53.587]], "atoms": ["Zr 3.057 0.121 -4.556", "Hf -0.388 -0.231 -4.413", "O 1.183 1.180 -4.613", "O 5.067 0.650 -5.152", "O 1.477 3.788 -4.350", "O 5.542 3.265 -4.620", "Hf 1.262 2.404 -2.775", "Hf 4.942 2.767 -2.626", "O 3.262 1.892 -3.319", "O -0.631 1.322 -2.814", "O 3.765 4.540 -2.854", "O -0.294 3.940 -2.557", "Zr -0.529 0.156 -0.956", "Hf 3.154 -0.255 -0.827", "O 4.855 1.398 -0.867", "O 1.433 0.669 -1.538", "O 5.032 3.973 -0.866", "O 1.952 3.267 -1.077", "Hf 5.272 2.833 0.889", "Hf 1.593 2.661 1.008", "O 6.910 1.347 0.805", "O 2.809 0.975 0.767", "O 7.092 3.930 0.651", "O 3.328 3.711 0.897", "Zr 3.380 0.154 2.646", "Hf 7.028 -0.008 2.644", "O 1.460 1.539 2.796", "O 4.723 1.882 2.565", "O 1.641 4.159 2.608", "O 5.189 4.592 2.118", "Hf 1.666 2.836 4.427", "Hf 5.142 2.498 4.548", "O 3.288 1.219 4.557", "O 6.421 0.801 4.371", "O 3.540 3.833 4.289", "O 6.823 3.431 3.887"]}, "notes_on_the_results": {"doubts": ["In r²SCAN+rVV10: The cell's two walls aren't alike, so the energy rests on their mean, while the step is one's."]}, "run_times": ["r²SCAN+rVV10 relaxation of the unit cell in our DFT code, with starts or steps proposed by the learned potential PET-MAD, and its Berry phases (12 atoms): 70 s on 8 vCPUs (AMD EPYC).", "r²SCAN+rVV10 relaxations and elastic bands of a clean wall in our DFT code, with starts or steps proposed by the learned potential PET-MAD and a rough term for long-range fields (180 atoms): 8,251 s on 16 vCPUs (AMD EPYC).", "r²SCAN+rVV10 single points in our DFT code, with a search for lower electronic states (180 atoms): 1,571 s on 16 vCPUs (AMD EPYC).", "LDA relaxation of the unit cell in our DFT code, with starts or steps proposed by the learned potential PET-MAD, and its Berry phases (12 atoms): 78 s on 8 vCPUs (AMD EPYC).", "LDA single points in our DFT code, with a search for lower electronic states (180 atoms): 397 s on 16 vCPUs (AMD EPYC).", "HSE06 relaxation of the unit cell in our DFT code, with starts or steps proposed by the learned potential PET-MAD (12 atoms): 181 s on 8 vCPUs (Intel Xeon).", "HSE06 single points in our DFT code, with a search for lower electronic states (180 atoms): 10,818 s on 60 vCPUs (Intel Xeon).", "r²SCAN relaxation of the unit cell in our DFT code, with starts or steps proposed by the learned potential PET-MAD, and its Berry phases (12 atoms): 200 s on 8 vCPUs (AMD EPYC).", "r²SCAN relaxations and elastic bands of a clean wall in our DFT code, with starts or steps proposed by the learned potential PET-MAD and a rough term for long-range fields (180 atoms): 20,240 s on 16 vCPUs (Intel Xeon).", "r²SCAN single points in our DFT code, with a search for lower electronic states (180 atoms): 1,856 s on 16 vCPUs (AMD EPYC).", "PBEsol relaxation of the unit cell in our DFT code, with starts or steps proposed by the learned potential PET-MAD, and its Berry phases (12 atoms): 93 s on 8 vCPUs (AMD EPYC).", "PBEsol relaxations and elastic bands of a clean wall in our DFT code, with starts or steps proposed by the learned potential PET-MAD and a rough term for long-range fields (180 atoms): 8,328 s on 16 vCPUs (Intel Xeon).", "PBEsol single points in our DFT code, with a search for lower electronic states (180 atoms): 461 s on 16 vCPUs (Intel Xeon)."]}